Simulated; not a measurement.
{"material": "amorphous Zr₀.₆La₀.₄O₁.₈ on GaN", "family": "amorphous insulators on GaN and silicon carbide", "design": {"channel": "GaN", "host": "Zr", "guest": "La", "share": 0.4, "nitrogen": 0}, "what": "one cell of amorphous Zr₀.₆La₀.₄O₁.₈", "formula": "La14Zr21O63", "method": "Quenched from the melt with the learned potential PET-MAD, which also gave the vibrations, and relaxed with its cell in r²SCAN (our DFT code). The gap with vibrations is from one snapshot, so its difference from the gap at rest is noisy. A gap is at Γ. It passes over one filled level for every 20 anions, and up to as many empty ones that are spread over fewer than ten atoms. The optical permittivity is from r²SCAN in VASP.", "check_against_measurements": {"summary": "Barriers for holes were compared with 18 photoemission values from three groups, mostly of simple oxides on GaN. A change of insulator within one group's values was 0.63 eV off, against 1.03 eV for predicting no change, but among the metal oxides alone it was hardly better than predicting no change. Barriers for electrons failed the same check (1.6 eV off, no better than no change), and oxynitrides, the interface's own dipole and the other properties are unchecked.", "properties": {"barrier for holes": {"bar": "missed, with an error in a change of 0.63 eV, where 0.5 was allowed and predicting no change gives 1.03", "least_change_taken_as_resolved": "0.65 eV"}}, "failed": {"barrier for electrons": "an error in a change of 1.63 eV, against a bar of 0.50 and 1.60 for predicting no change"}}, "known_limit": "Against 12 measured cases on GaN and SiC, ten of this method's conduction edges were within about 0.8 eV, as often high as low. MgO's was about 3 eV too low, and that of an oxide of Al and Ti 1.5 eV too high. So a change in the barrier for electrons between insulators was no better than predicting none.", "caveats": ["By our own rule, a cell is partly crystallised if its cations' strongest Bragg peak is over half a perfect crystal's. Glassy ones have 0.15 to 0.4 of it, and some lie between.", "The hybrid's gaps of these glasses can miss those of real films by about 2 eV either way. Silica's is 9.9 eV against a measured 8.9 (Afanas'ev and Stesmans, 2000), and MgO's barriers on GaN are 2.3 eV for holes and 0.1 for electrons, against a measured 1.2 and 2.8 (Supardan and colleagues, 2019)."], "quench_ps": 14.1, "partly_crystallised": false, "density_g_cm3": 5.892, "optical_permittivity_zz": 4.517, "gap_ev": {"r2scan": 4.251, "hse06": 5.342, "dielectric_dependent_pbe0": 5.836, "dielectric_dependent_pbe0_with_vibrations": 5.59}, "cations": {"La": {"anions_around": 7.714, "median_bond_angstrom": 2.514}, "Zr": {"anions_around": 6.238, "median_bond_angstrom": 2.123}}, "largest_force_left_ev_angstrom": 0.031, "structure_from_learned_potential": {"lattice_angstrom": [[11.135, 0.0, 0.0], [0.0, 11.135, 0.0], [0.0, 0.0, 11.135]], "sites_fractional": [["O", 0.0227, 0.6329, 0.2312], ["La", 0.2363, 0.6138, 0.1449], ["La", 0.1783, 0.1122, 0.2528], ["O", 0.4281, 0.7944, 0.6033], ["Zr", 0.7077, 0.9005, 0.371], ["Zr", 0.3455, 0.3895, 0.3663], ["O", 0.2281, 0.7271, 0.9567], ["O", 0.3488, 0.4709, 0.0226], ["Zr", 0.5191, 0.4211, 0.6332], ["O", 0.3758, 0.393, 0.7788], ["O", 0.8409, 0.5346, 0.9812], ["O", 0.1662, 0.5606, 0.759], ["O", 0.2035, 0.1981, 0.7224], ["O", 0.0548, 0.0253, 0.6877], ["Zr", 0.6685, 0.3847, 0.3096], ["Zr", 0.5194, 0.3923, 0.9424], ["O", 0.1148, 0.443, 0.1057], ["O", 0.7903, 0.2996, 0.4275], ["O", 0.3507, 0.0395, 0.5872], ["La", 0.7253, 0.5942, 0.806], ["O", 0.8532, 0.4648, 0.215], ["Zr", 0.1013, 0.101, 0.8671], ["O", 0.512, 0.276, 0.3381], ["O", 0.4247, 0.8429, 0.8775], ["O", 0.5451, 0.5756, 0.9453], ["O", 0.842, 0.2542, 0.7126], ["O", 0.916, 0.1266, 0.9287], ["O", 0.6577, 0.788, 0.8427], ["O", 0.6918, 0.7787, 0.5176], ["Zr", 0.0279, 0.4401, 0.2734], ["O", 0.9026, 0.7625, 0.7201], ["Zr", 0.1454, 0.1438, 0.5566], ["O", 0.2709, 0.2284, 0.4463], ["Zr", 0.2458, 0.3192, 0.0455], ["O", 0.9947, 0.7478, 0.4965], ["O", 0.4396, 0.9628, 0.0839], ["O", 0.9814, 0.0258, 0.2346], ["Zr", 0.1908, 0.3833, 0.7596], ["La", 0.0352, 0.835, 0.3165], ["O", 0.5487, 0.8188, 0.3164], ["O", 0.4222, 0.5355, 0.2762], ["Zr", 0.2757, 0.8747, 0.5491], ["La", 0.8796, 0.9583, 0.061], ["O", 0.8326, 0.5018, 0.6368], ["Zr", 0.9029, 0.3465, 0.5721], ["Zr", 0.7598, 0.1382, 0.8157], ["O", 0.3827, 0.0382, 0.316], ["La", 0.137, 0.585, 0.539], ["O", 0.2693, 0.023, 0.8548], ["O", 0.4259, 0.7316, 0.1169], ["Zr", 0.8682, 0.1496, 0.3281], ["Zr", 0.3908, 0.8726, 0.2465], ["O", 0.6681, 0.5742, 0.2805], ["O", 0.1792, 0.1374, 0.0449], ["O", 0.6153, 0.3946, 0.7864], ["O", 0.9942, 0.2616, 0.2384], ["Zr", 0.4608, 0.1301, 0.459], ["La", 0.0393, 0.7218, 0.8622], ["O", 0.1935, 0.4899, 0.3471], ["Zr", 0.2741, 0.9021, 0.9857], ["O", 0.4864, 0.2466, 0.5946], ["O", 0.6748, 0.7193, 0.0904], ["Zr", 0.5451, 0.5893, 0.1392], ["O", 0.7517, 0.2468, 0.2071], ["La", 0.5805, 0.1423, 0.1187], ["O", 0.0875, 0.3713, 0.6135], ["Zr", 0.9326, 0.9084, 0.6171], ["La", 0.4997, 0.6579, 0.4557], ["O", 0.4183, 0.2417, 0.9836], ["La", 0.8161, 0.622, 0.465], ["La", 0.3696, 0.664, 0.7888], ["La", 0.6041, 0.8984, 0.6748], ["O", 0.1906, 0.775, 0.6646], ["O", 0.686, 0.2456, 0.9596], ["O", 0.3588, 0.4847, 0.5317], ["O", 0.9296, 0.7612, 0.0415], ["La", 0.8695, 0.3328, 0.0404], ["O", 0.6776, 0.9876, 0.0019], ["O", 0.1465, 0.9855, 0.4557], ["Zr", 0.5719, 0.8393, 0.991], ["O", 0.1134, 0.3104, 0.9024], ["O", 0.2176, 0.8824, 0.1705], ["O", 0.8267, 0.777, 0.2865], ["O", 0.5413, 0.5997, 0.6753], ["La", 0.4082, 0.1535, 0.7769], ["O", 0.8034, 0.9886, 0.7122], ["O", 0.0777, 0.9308, 0.9386], ["O", 0.6116, 0.4627, 0.4776], ["O", 0.5946, 0.0813, 0.7735], ["O", 0.2949, 0.7747, 0.3901], ["O", 0.9934, 0.1925, 0.4754], ["O", 0.9721, 0.4813, 0.4435], ["Zr", 0.841, 0.6412, 0.1431], ["O", 0.5874, 0.4071, 0.1211], ["O", 0.2816, 0.2941, 0.2172], ["O", 0.5987, 0.0193, 0.4756], ["O", 0.8641, 0.9735, 0.4523], ["O", 0.7369, 0.028, 0.2458]]}, "structure_after_r2scan": {"lattice_angstrom": [[10.905, -0.107, 0.339], [-0.107, 11.237, -0.103], [0.339, -0.103, 11.209]], "sites_fractional": [["O", 0.0217, 0.6284, 0.2385], ["La", 0.2372, 0.6144, 0.1487], ["La", 0.1835, 0.1161, 0.2501], ["O", 0.3995, 0.7887, 0.6137], ["Zr", 0.708, 0.8983, 0.3801], ["Zr", 0.3484, 0.389, 0.362], ["O", 0.2268, 0.7294, 0.9655], ["O", 0.3469, 0.4787, 0.0065], ["Zr", 0.5237, 0.4284, 0.6274], ["O", 0.3626, 0.4001, 0.7578], ["O", 0.8596, 0.54, 0.9792], ["O", 0.17, 0.5694, 0.7581], ["O", 0.2003, 0.2057, 0.7196], ["O", 0.0509, 0.0336, 0.689], ["Zr", 0.6752, 0.3891, 0.3004], ["Zr", 0.5471, 0.3812, 0.9526], ["O", 0.1141, 0.4437, 0.1071], ["O", 0.7808, 0.2955, 0.4259], ["O", 0.3413, 0.0474, 0.5811], ["La", 0.7369, 0.5965, 0.806], ["O", 0.8561, 0.4593, 0.2139], ["Zr", 0.1056, 0.0994, 0.8623], ["O", 0.5154, 0.2767, 0.3295], ["O", 0.4303, 0.8368, 0.881], ["O", 0.5636, 0.5663, 0.953], ["O", 0.8406, 0.2397, 0.7144], ["O", 0.9206, 0.1233, 0.9333], ["O", 0.6592, 0.7846, 0.8408], ["O", 0.6705, 0.771, 0.516], ["Zr", 0.0275, 0.4377, 0.2784], ["O", 0.8943, 0.7379, 0.723], ["Zr", 0.1377, 0.1449, 0.5568], ["O", 0.2717, 0.2298, 0.4406], ["Zr", 0.2457, 0.3219, 0.0403], ["O", 0.9874, 0.7343, 0.4922], ["O", 0.4445, 0.9642, 0.0804], ["O", 0.9837, 0.0273, 0.2385], ["Zr", 0.178, 0.388, 0.7572], ["La", 0.0334, 0.8378, 0.3195], ["O", 0.5461, 0.8185, 0.3138], ["O", 0.4225, 0.5425, 0.2712], ["Zr", 0.2628, 0.882, 0.5563], ["La", 0.8848, 0.956, 0.0695], ["O", 0.799, 0.4859, 0.6302], ["Zr", 0.8877, 0.3383, 0.5726], ["Zr", 0.7631, 0.1181, 0.8219], ["O", 0.3989, 0.0457, 0.3027], ["La", 0.1286, 0.5854, 0.5403], ["O", 0.2814, 0.0258, 0.8473], ["O", 0.4345, 0.7343, 0.1135], ["Zr", 0.8662, 0.1566, 0.3227], ["Zr", 0.3916, 0.8756, 0.2466], ["O", 0.68, 0.582, 0.2703], ["O", 0.1849, 0.1411, 0.0399], ["O", 0.6036, 0.3842, 0.7805], ["O", 0.0007, 0.2612, 0.2349], ["Zr", 0.4637, 0.1317, 0.4554], ["La", 0.0435, 0.7244, 0.8645], ["O", 0.1927, 0.4899, 0.3487], ["Zr", 0.2795, 0.9082, 0.9813], ["O", 0.4976, 0.2524, 0.5826], ["O", 0.6877, 0.7291, 0.0843], ["Zr", 0.5563, 0.597, 0.1414], ["O", 0.7593, 0.2446, 0.1997], ["La", 0.5804, 0.1403, 0.1268], ["O", 0.0712, 0.3776, 0.6198], ["Zr", 0.9437, 0.8873, 0.6239], ["La", 0.4834, 0.6634, 0.4574], ["O", 0.4221, 0.248, 0.9772], ["La", 0.8063, 0.6186, 0.4652], ["La", 0.3814, 0.6303, 0.8323], ["La", 0.5869, 0.8881, 0.6839], ["O", 0.1314, 0.8079, 0.6588], ["O", 0.6907, 0.2529, 0.9598], ["O", 0.3597, 0.4837, 0.522], ["O", 0.9494, 0.7646, 0.0563], ["La", 0.8894, 0.3337, 0.032], ["O", 0.6886, 0.9939, 0.9984], ["O", 0.1422, 0.9883, 0.4548], ["Zr", 0.5788, 0.8425, 0.9925], ["O", 0.1054, 0.3135, 0.9076], ["O", 0.2198, 0.8885, 0.1717], ["O", 0.826, 0.7796, 0.2853], ["O", 0.5409, 0.6009, 0.6814], ["La", 0.4143, 0.1725, 0.7667], ["O", 0.8064, 0.9691, 0.7236], ["O", 0.083, 0.9313, 0.9334], ["O", 0.61, 0.4741, 0.4626], ["O", 0.5907, 0.0744, 0.7815], ["O", 0.2878, 0.7834, 0.3933], ["O", 0.9898, 0.1937, 0.4704], ["O", 0.9647, 0.4771, 0.4488], ["Zr", 0.8499, 0.6396, 0.1459], ["O", 0.5961, 0.4111, 0.1285], ["O", 0.2846, 0.3021, 0.209], ["O", 0.5915, 0.0146, 0.4852], ["O", 0.866, 0.9467, 0.4672], ["O", 0.7345, 0.0298, 0.2566]]}, "run_times": ["r²SCAN and HSE06 on the channel's crystal in our DFT code (4 atoms): 11 s on 16 vCPUs (Intel Xeon).", "melt, quench and vibrations of the glass with PET-MAD, 6 runs (98 atoms): 708 to 824 s each on 4 vCPUs (Intel Xeon).", "r²SCAN relaxation of the glass in our DFT code, 6 runs (98 atoms): 171 to 575 s each on 16 vCPUs (AMD EPYC, Intel Xeon).", "levels of the glass in our DFT code, once with HSE06 and twice with dielectric-dependent PBE0, 6 runs (98 atoms): 228 to 655 s each on 16 vCPUs (AMD EPYC, Intel Xeon).", "melt and quench of the insulator on the channel with PET-MAD, 10 runs (275 atoms): 872 to 2,039 s each on 16 vCPUs (AMD EPYC, Intel Xeon).", "r²SCAN relaxation of the stack in our DFT code, 10 runs (365 atoms): 329 to 587 s each on 16 vCPUs (AMD EPYC)."]}